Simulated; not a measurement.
{"formula": "Cs2InF6", "space_group": "P6_3mc", "property": "magnetic ground state among collinear orders", "method": {"name": "r²SCAN", "program": "dft", "known_error": "On oxides and halides that come out as metals without a U in our tests, it told rightly whether a magnet has a net moment or is an antiferromagnet in 25 of 44, and gave moments to 32 of 38 that have no magnetic order. Its competing phases and elements may have used any of our builds. Put on one zero, their energies agreed within 0.13 meV per atom in nine of ten, but about one magnetic run in fifty ended in another state."}, "notes": ["The moments are spins alone, and a site's is that within a sphere whose radius is about 0.4 of its atom's shortest bond.", "A label such as F1 counts that element's sites, in the structure's order.", "r²SCAN can give a metal moments that are too large, or that the real one lacks, and can choose the wrong order."], "caution": "Some of these results are doubtful; see the notes after them.", "structure": {"cell": {"a": 6.403, "c": 10.211}, "sites": [["Cs", "2a", 0, 0, 0], ["Cs", "2b", "1/3", "2/3", 0.2277], ["In", "2b", "1/3", "2/3", 0.8395], ["F", "6c", 0.1759, 0.8241, 0.7359], ["F", "6c", 0.4818, 0.5182, 0.9604]], "relaxed_in": "r²SCAN", "starting_structure": "a calculated one from the Alexandria database"}, "values": {"magnetic_order": "ferromagnetic", "kind_of_order_is_decided_in_this_method": false, "net_moment_μB_per_formula_unit": 1.0, "magnetisation_T": 0.064, "site_moments_μB": {"In": 0.06, "F1": 0.14, "F2": 0.18}, "spin_polarisation_at_fermi_level_percent": -100, "whole_band_gap_of_the_insulating_spin_eV": 7.18, "list_of_orders": [{"order": "parallel spins", "energy_meV_per_magnetic_atom": 0}, {"order": "spins opposed in none of the F2–F2 pairs at 3.55 Å and half at 5.12 Å", "energy_meV_per_magnetic_atom": 0.3}, {"order": "spins opposed in none of the F2–F2 pairs at 3.55 Å and all at 5.12 Å", "energy_meV_per_magnetic_atom": 0.4}, {"order": "spins opposed in 2/3 of the F2–F2 pairs at 3.55 Å and 2/3 at 5.12 Å", "energy_meV_per_magnetic_atom": 2.0}]}, "ground_state": {"method": "r²SCAN", "program": "dft", "energy_above_hull_meV_per_atom": 93}, "notes_on_the_results": {"notes": ["By their coarse meshes of k-points, the list's energies can be several meV off.", "The polarisation is averaged over about 0.1 eV, and is negative since it favours the minority spin.", "The magnetic order is undecided, since the lowest states are too close to rank with confidence. One of them has opposed spins and no net moment, and the values are for another.", "This is the lowest state found from 13 collinear starts. The list's distances and energies, per F, are from rougher runs with fewer k-points, on the structure relaxed from parallel spins. With the full k-points, and relaxed only where that promised a gain, the best other state lies 0.2 meV per F higher. The list leaves out further states, from +2.1 up.", "It is a half-metal, with its gap in the majority spin. The crystal's carriers and moments are those of holes in its anions' p bands. A functional without exact exchange spreads such holes too far, and so can a hybrid on the same symmetric structure. A real crystal would probably trap them, on single anions or in bonds between two, and not be a magnetic metal."]}}